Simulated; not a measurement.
{"formula": "LaIn2Ga", "space_group": "P4/mmm", "property": "electric field gradients and quadrupole couplings", "method": {"name": "r²SCAN", "program": "dft", "known_error": "In our tests on 74 crystals, 83 quadrupole couplings of various elements lay typically 10% from the measured ones, and within 25% four times in five, though small ones can be far off."}, "notes": ["The gradients are for atoms at rest. Vzz is the tensor's principal value of largest size. A coupling is the size of eQVzz/h, for the isotope's tabulated quadrupole moment Q (Stone, IAEA, INDC(NDS)-0833, 2021).", "Spin–orbit coupling is left out, which can move the gradients at and beside In. In our tests it moved some heavy elements' by next to nothing, and Bi's in Bi₂Se₃ by over half."], "caution": "Some of these results are doubtful; see the notes after them.", "structure": {"cell": {"a": 4.598, "c": 4.809}, "sites": [["La", "1a", 0, 0, 0], ["In", "2e", 0, 0.5, 0.5], ["Ga", "1c", 0.5, 0.5, 0]], "relaxed_in": "r²SCAN", "starting_structure": "a calculated one from the Alexandria database"}, "values": {"sites": {"La": {"Vzz_1e21_V_per_m2": 3.34, "asymmetry": 0.0, "isotope": "139La", "quadrupole_coupling_size_MHz": 16.6, "highest_NQR_line_MHz": 3.56}, "In": {"Vzz_1e21_V_per_m2": 10.8, "asymmetry": 0.25, "isotope": "115In", "quadrupole_coupling_size_MHz": 202, "highest_NQR_line_MHz": 33.5}, "Ga": {"Vzz_1e21_V_per_m2": 7.79, "asymmetry": 0.0, "Vzz_axis": "along c", "isotope": "69Ga", "quadrupole_coupling_size_MHz": 32.2, "highest_NQR_line_MHz": 16.1}}}, "ground_state": {"method": "r²SCAN", "program": "dft", "energy_above_hull_meV_per_atom": 92, "magnetic_order": "none"}, "notes_on_the_results": {"notes": ["By Löwdin's projections, Ga's p orbital along the axis of Vzz holds 0.52 electrons, and the two across it 0.70 each on average. These counts move charge from anions to cations, so they compare only between sites with like neighbours, and to about 0.03 electron. In our tests an imbalance of under 0.2 electron followed the gradient poorly.", "At La and In, a coarser mesh of k-points may change the gradient by up to a quarter, or by 0.04 × 10²¹ V/m² where it is small."]}, "run_times": {"this_property": ["r²SCAN single point with electric field gradients (4 atoms, 9,826 k-points): 18 s on 16 vCPUs (AMD EPYC).", "r²SCAN single point with electric field gradients (4 atoms, 3,920 k-points): 27 s on 4 vCPUs (AMD EPYC).", "r²SCAN single point (4 atoms, 2,000 k-points): 23 s on 4 vCPUs (AMD EPYC).", "Together these used 8.1 vCPU-minutes."]}}